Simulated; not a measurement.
{"formula": "Mg3Ru3Ge2Si", "space_group": "P-62m", "property": "relaxed structure and formation energy", "method": {"name": "r²SCAN", "program": "dft", "known_error": "On alloys and other crystals with few anions or none in our tests, it missed measured formation enthalpies by 0.05 eV per atom and volumes by 1.5% on average. Its competing phases and elements may have used any of our builds. Put on one zero, their energies agreed within 0.13 meV per atom in nine of ten, but about one magnetic run in fifty ended in another state."}, "notes": ["A learned potential took the relaxation's first steps, and DFT finished it. No distortion of lower symmetry was looked for, except any that an order of spins or orbitals brings, so the crystal may be unstable against one.", "The hull is built from a list of measured and predicted phases of these elements, in the same method. Most of those were relaxed by a learned potential and then loosely by DFT, which in a few left the potential's cell as it was.", "In our tests the cohesive energies of 22 transition metals missed by 0.4 eV per atom on average, and a compound carries its elements' errors in proportion.", "The states at the Fermi level are averaged over about 0.1 eV.", "Our list of phases has no other structure of this formula, so none was compared."], "values": {"formation_energy_eV_per_atom": -0.415, "energy_above_hull_meV_per_atom": 7, "cohesive_energy_eV_per_atom": 4.47, "band_gap_eV": 0.0, "states_at_fermi_level_per_eV_per_atom": 0.4, "unenhanced_sommerfeld_coefficient_mJ_per_K2_per_mol_of_atoms": 0.94, "density_g_per_cm3": 6.8, "volume_Å3_per_atom": 14.92, "magnetic_order": "none", "dimensions_of_bonding": 3, "is_polar": false, "nearest_neighbours_Å": {"Ru–Si": 2.43, "Ru–Ge": 2.58, "Mg–Si": 2.65}, "neighbours": {"Mg": "1 Si at 2.65 Å, 4 Ge at 2.69 Å and 6 Ru (4 at 2.86 and 2 at 2.94 Å)", "Ru": "2 Si at 2.43 Å, 2 Ge at 2.58 Å, 6 Mg (4 at 2.86 and 2 at 2.94 Å) and 2 Ru at 3.10 Å", "Ge": "3 Ru at 2.58 Å and 6 Mg at 2.69 Å", "Si": "6 Ru at 2.43 Å and 3 Mg at 2.65 Å"}, "shortest_distances_of_other_pairs_Å": {"Mg–Mg": 3.28, "Ge–Ge": 3.28, "Si–Si": 3.28}, "lowest_mixture_of_other_formulas": [{"formula": "MgRuGe", "space_group": "P4/nmm", "share_of_atoms": 0.52, "formation_energy_eV_per_atom": -0.371, "structure_is_from": "OQMD"}, {"formula": "MgRu6Si5", "space_group": "Immm", "share_of_atoms": 0.267, "formation_energy_eV_per_atom": -0.632, "structure_is_from": "Alexandria"}, {"formula": "Mg2Ge", "space_group": "Fm-3m", "share_of_atoms": 0.147, "formation_energy_eV_per_atom": -0.351, "structure_is_from": "the Materials Project"}, {"formula": "Mg3Ru2", "space_group": "P4_132", "share_of_atoms": 0.067, "formation_energy_eV_per_atom": -0.138, "structure_is_from": "the Materials Project"}], "energy_above_that_mixture_meV_per_atom": 7}, "structure": {"cell": {"a": 6.877, "c": 3.277}, "sites": [["Mg", "3f", 0.385, 0, 0], ["Ru", "3g", 0.7397, 0, 0.5], ["Ge", "2d", "1/3", "2/3", 0.5], ["Si", "1a", 0, 0, 0]], "relaxed_in": "r²SCAN", "before_relaxation": {"source": "a guess, made by putting other elements into another crystal's structure, and relaxing or resizing it with learned potentials", "space_group": "P-62m", "cell": {"a": 6.921, "c": 3.22}, "sites": [["Mg", "3f", 0.3822, 0, 0], ["Ru", "3g", 0.7382, 0, 0.5], ["Ge", "2d", "1/3", "2/3", 0.5], ["Si", "1a", 0, 0, 0]]}}, "notes_on_the_results": {"notes": ["The formation energy is relative to hcp Mg, hcp Ru, diamond Ge and diamond Si.", "The relaxed crystal is itself among the listed phases, one built by analogy with a form of Sc₃Ru₃Ge₂Si.", "No lower state came from starting with parallel or opposed spins."]}, "run_times": {"relaxation_and_ground_state": ["The learned potential PET-MAD, first guess at the structure, which DFT may not use (9 atoms): 12 s on 4 vCPUs (AMD EPYC).", "r²SCAN single point, 11 runs: from 7 s (9 atoms, 275 k-points, light settings) to 25 s (9 atoms, 275 k-points, spin-polarised, light settings) on 4 vCPUs (AMD EPYC), summing to 2.5 min.", "r²SCAN single point, 3 runs (18 atoms, spin-polarised, light settings): from 16 s (216 k-points) to 21 s (198 k-points) on 16 vCPUs (AMD EPYC), summing to 53 s.", "r²SCAN relaxation (9 atoms, 432 k-points, 7 steps): 30 s on 4 vCPUs (AMD EPYC).", "r²SCAN relaxation (9 atoms, 735 k-points, 4 steps): 11 s on 16 vCPUs (AMD EPYC).", "r²SCAN single point with band energies (9 atoms, 432 k-points, bands at 162 k-points): 11 s on 16 vCPUs (AMD EPYC).", "Together these used 33 vCPU-minutes."]}}